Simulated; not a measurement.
{"formula": "ZnGa2O4", "space_group": "Fd-3m", "property": "point defect", "of": {"defect": "Ga on Zn's site"}, "method": {"name": "DD-RSH-CAM supercell at one k-point, with the atoms held where r²SCAN left them after a search in PBEsol, and corrected for its size", "program": "VASP 6.6.1, with our DFT code for the band gap and the permittivities, and pydefect 0.10.1 for the correction", "known_error": "This sort of defect wasn't checked systematically, but donors' levels deeper than 0.1 eV were 0.4 eV from measured ones on average, and anion vacancies' 0.2 eV."}, "notes": ["Charges from +1 to −1 were calculated, in a supercell of 84 atoms whose images lie 10.2 Å apart. There, at one mean-value k-point, away from Γ, VASP relaxed seven defect structures with PBEsol, and then, with r²SCAN, the best at each charge that the defect held. A relaxation stops, often at its first step in the second functional, once it is predicted to gain under 4 meV more in the first or 8 meV in the second, and that gain is counted. One that runs out of steps may have up to 50 meV left. The size correction (after Kumagai and Oba) uses a static permittivity of 10.5.", "A DX centre isn't ruled out, since the search has missed that deep state of charge −1 in other such donors. Only the nearest neighbours are listed, so longer bonds may be left out.", "The remaining notes are on the crystal's structure and ground state.", "The gap in r²SCAN is typically 20 to 30% too narrow, by our tests."], "caution": "Some of these results are doubtful; see the notes after them.", "structure": {"origin_choice": 2, "cell": {"a": 8.328}, "sites": [["Zn", "8a", 0.125, 0.125, 0.125], ["Ga", "16d", 0.5, 0.5, 0.5], ["O", "32e", 0.2616, 0.2616, 0.2616]], "relaxed_in": "r²SCAN", "starting_structure": "a calculated one from the Materials Project"}, "values": {"host_band_gap_eV": 5.84, "stable_charges": [1, 0], "transition_levels": [{"charges": "+1/0", "above_valence_band_eV": 5.81, "below_conduction_band_eV": 0.03, "kind": "shallow donor"}]}, "ground_state": {"method": "r²SCAN", "program": "our DFT code", "energy_above_hull_meV_per_atom": 0, "magnetic_order": "none"}, "notes_on_the_results": {"notes": ["VASP then ran DD-RSH-CAM on two of the defect's structures and on the perfect cell, with the atoms held. Those are the states that were stable in r²SCAN or might become so, and the hybrid hasn't tested any other charge. The valence-band top is the perfect cell's highest level, moved by r²SCAN's step from its k-point to the true top, and the gap of 5.8 eV is DD-RSH-CAM's by our DFT code. DD-RSH-CAM's share of exact exchange falls from 100% at short range to 26% at long range, which is the inverse of the crystal's electronic permittivity, and is half way between at 0.3 Å.", "As the Fermi level rises through the gap, the defect's charge goes from +1 to 0. (+1/0) is shallow: no deeper state of its electron was found, and a hydrogen-like model with a calculated band mass of 0.27 free-electron masses binds it by roughly 0.033 eV. No negative state was found to be stable in the gap.", "Counting from the valence-band top, the study from r²SCAN's energies, in HSE06's gap of 4.4 eV, has (+1/0) shallow, about 0.033 eV from the conduction-band bottom by a hydrogen-like model.", "At a charge of +1, it has 4 O at 1.88 Å, where Zn had 4 O at 1.97 Å.", "In DD-RSH-CAM some of the charge is in a band at a charge of 0, so that state is left out.", "These further numbers aren't settled. A state at a charge of 0 isn't counted, since some of the charge is in a band. If it is counted, then by DD-RSH-CAM's own states, at +1 and 0, (+1/0) lies 0.32 eV inside the conduction band. The energy of so spread an electron depends on the cell. At its one k-point, the perfect crystal's lowest empty level lies 1.03 eV above the conduction-band bottom, and the electron gains up to 0.48 eV by exchange with itself.", "A shallow level's depth isn't the hybrid's own, since the model takes its mass and permittivity from the study in r²SCAN. In our tests on nine oxides of Zn, Cd or main-group metals, DD-RSH-CAM's gap was always wider than the measured one, by 0.7 eV on average. So this gap may be too wide, and levels may lie nearer one edge or both than is given.", "The remaining notes are on the crystal's structure and ground state.", "Learned potentials relaxed some other structures of this formula and put them higher, and DFT didn't calculate them, so one may still be lower."]}, "run_times": {"this_property": ["Our DFT code, r²SCAN DFPT permittivity and Born charges with their ground state (14 atoms, 4×4×4 k-mesh, 4×4×4 k-mesh for the density and further k-points of its own for the field's response): 36 s on 4 vCPUs (AMD EPYC 7R43).", "Our DFT code, RPA@r²SCAN dielectric matrix at one q-point with its ground state (14 atoms, 4 k-points, 1,296 empty bands, 150 eV screening cutoff): 13 s on 16 vCPUs (AMD EPYC).", "Our DFT code, DD-RSH-CAM single point (14 atoms, 4×4×4 k-mesh): 22 s on 16 vCPUs (AMD EPYC).", "Our DFT code, DD-RSH-CAM's screened stand-in single point with band energies (14 atoms, 4×4×4 k-mesh, bands at 1 k-point): 24 s on 16 vCPUs (AMD EPYC).", "Our DFT code, r²SCAN single point (14 atoms, 4×4×4 k-mesh): 5 s on 4 vCPUs (Intel Xeon Platinum 8259CL).", "Our DFT code, HSE06 single point with band energies (14 atoms, 4×4×4 k-mesh, bands at 1 k-point): 22 s on 16 vCPUs (AMD EPYC).", "Our DFT code, r²SCAN single point with band energies (14 atoms, 5×5×5 k-mesh, bands at 4 k-points): 6 s on 4 vCPUs (AMD EPYC).", "Our DFT code, r²SCAN DFPT Γ-point phonons, permittivity and Born charges with their ground state (14 atoms, 4×4×4 k-mesh, 4×4×4 k-mesh for the density and further k-points of its own for the field's response): 13 s on 16 vCPUs (AMD EPYC).", "pydefect, finite-size charge corrections, 8 runs: 2 to 3 s each on 4 vCPUs, summing to 17 s.", "Its runs, timed or not, include those on the perfect crystal, and the semilocal search for the defect's structures."]}}